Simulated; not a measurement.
{"formula": "CsNiPu2Se4", "space_group": "Cmcm", "property": "relaxed structure and formation energy", "method": {"name": "r²SCAN+rVV10", "program": "dft", "known_error": "On compounds of Pa to Cm in our tests, with or without rVV10, it missed over 50 measured formation enthalpies by 0.07 to 0.08 eV per atom and 147 volumes by 2.2% on average."}, "notes": ["A learned potential took the relaxation's first steps, and DFT finished it. No distortion of lower symmetry was looked for, except any that an order of spins or orbitals brings, so the crystal may be unstable against one.", "The values with spin–orbit coupling rest on a further run, with no atom moved and the spins started along c. All the others leave it out. With Pa to Cm we haven't tested the coupling's effect on the formation energy against measurement, and it can differ much between functionals and between programs.", "The hull is built from a list of measured and predicted phases of these elements, in the same method. Most of those were relaxed by a learned potential and then loosely by DFT, which in a few left the potential's cell as it was.", "In our tests the cohesive energies of 22 transition metals missed by 0.4 eV per atom on average, and a compound carries its elements' errors in proportion.", "In our tests the cohesive energies of Th to Cm missed by up to 1 eV per atom.", "The density takes Pu's mass number as 244.", "The states at the Fermi level are averaged over about 0.1 eV.", "A label such as Se1 counts that element's sites, in the structure's order.", "Our list of phases has no other structure of this formula, so none was compared.", "A partly filled 5f shell has several states in r²SCAN, and a calculation can end in one that is up to 0.1 eV per atom above the lowest, with another gap and another ranking of the magnetic orders. In our tests, r²SCAN's volumes for metals with moments on plutonium ran from 6% too small to 10% too large.", "The moments on plutonium are the spins alone, without the orbital moment, which opposes the spin and is usually as large or larger. The real moments on plutonium, and their order, may be quite different, and in many such metals they vanish. With five 5f electrons plutonium's real moment is about 1 μB at most, and with six it is zero, so a larger spin here doesn't mean a larger real moment.", "Plutonium has no stable isotope, so this crystal is radioactive.", "DFT can miss strong correlation in the 5f bands of plutonium, so the real states at the Fermi level may be quite different.", "Without a U, r²SCAN+rVV10 can turn an insulating sulfide or selenide with moments into a metal, as r²SCAN did GaV₄S₈ in our tests, though most such metals had no gap in HSE06 either.", "r²SCAN+rVV10 can give a metal moments that are too large, or that the real one lacks, and can choose the wrong order."], "caution": "Some of these results are doubtful; see the notes after them.", "values": {"formation_energy_eV_per_atom": -1.535, "energy_above_hull_meV_per_atom": 30, "cohesive_energy_eV_per_atom": 4.52, "band_gap_eV": 0.0, "states_at_fermi_level_per_eV_per_atom": 0.33, "unenhanced_sommerfeld_coefficient_mJ_per_K2_per_mol_of_atoms": 0.78, "density_g_per_cm3": 7.44, "volume_Å3_per_atom": 27.77, "magnetic_order": "ferrimagnetic", "kind_of_order_is_decided_in_this_method": false, "net_moment_μB_per_formula_unit": 9.0, "formation_energy_with_spin_orbit_eV_per_atom": -1.509, "band_gap_with_spin_orbit_eV": 0.0, "states_at_fermi_level_with_spin_orbit_per_eV_per_atom": 0.34, "dimensions_of_bonding": 3, "is_polar": false, "nearest_neighbours_Å": {"Ni–Se": 2.4, "Pu–Se": 2.85, "Cs–Se": 3.48}, "neighbours": {"Cs": "8 Se (2 at 3.48, 4 at 3.54 and 2 at 3.90 Å) [1 more Se at 4.60 Å]", "Ni": "4 Se (2 at 2.40 and 2 at 2.42 Å) [NiSe₄ tetrahedron, angles 106 to 120°]", "Pu": "6 Se at 2.85 to 3.00 Å [PuSe₆ octahedron, angles 83 to 98°]", "Se1": "4 Pu at 3.00 Å and 2 Cs at 3.90 Å", "Se2": "2 Ni at 2.42 Å (120° apart), 2 Pu at 2.85 Å and 2 Cs at 3.48 Å", "Se3": "1 Ni at 2.40 Å, 3 Pu (2 at 2.88 and 1 at 2.92 Å) and 2 Cs at 3.54 Å"}, "shortest_distances_of_other_pairs_Å": {"Ni–Pu": 3.49, "Cs–Ni": 3.98}, "lowest_mixture_of_other_formulas": [{"formula": "CsPuSe2", "space_group": "P6_3/mmc", "share_of_atoms": 0.5, "formation_energy_eV_per_atom": -1.832, "structure_is_from": "Alexandria"}, {"formula": "Pu2Se3", "space_group": "Pnma", "share_of_atoms": 0.312, "formation_energy_eV_per_atom": -1.929, "structure_is_from": "the Materials Project"}, {"formula": "Ni3Se2", "space_group": "R32", "share_of_atoms": 0.156, "formation_energy_eV_per_atom": -0.295, "structure_is_from": "the Materials Project"}, {"formula": "Ni", "share_of_atoms": 0.031}], "energy_above_that_mixture_meV_per_atom": 30}, "structure": {"cell": {"a": 4.195, "b": 14.751, "c": 14.361}, "sites": [["Cs", "4c", 0, 0.104, 0.25], ["Ni", "4c", 0, 0.8345, 0.25], ["Pu", "8f", 0, 0.3663, 0.0581], ["Se", "4a", 0, 0, 0], ["Se", "4c", 0, 0.4159, 0.25], ["Se", "8f", 0, 0.257, 0.6116]], "relaxed_in": "r²SCAN+rVV10", "before_relaxation": {"source": "a calculated one from the Alexandria database", "space_group": "Cmcm", "cell": {"a": 4.155, "b": 14.821, "c": 14.313}, "sites": [["Cs", "4c", 0, 0.102, 0.25], ["Ni", "4c", 0, 0.8305, 0.25], ["Pu", "8f", 0, 0.366, 0.059], ["Se", "4a", 0, 0, 0], ["Se", "4c", 0, 0.4141, 0.25], ["Se", "8f", 0, 0.2573, 0.6092]]}}, "notes_on_the_results": {"notes": ["Through its 4 Se, Ni shares edges with 4 Pu, and corners with 2 Ni (Ni–Se–Ni 120°) and 2 Pu. Through its 6 Se, Pu shares edges with 2 Ni and 5 Pu, and corners with 1 Ni and 3 Pu (Pu–Se–Pu 150 to 180°). That count leaves out Cs.", "The formation energy is relative to bcc Cs, ferromagnetic fcc Ni, distorted δ-Pu (not its usual form, antiferromagnetic in r²SCAN+rVV10, unlike the real metal) and trigonal Se.", "The magnetic order is undecided, since the lowest states are too close to rank with confidence."]}, "run_times": {"relaxation_and_ground_state": ["The learned potential PET-OMat, first guess at the structure, which DFT may not use (16 atoms): 12 s on 4 vCPUs (Intel Xeon).", "r²SCAN+rVV10 single point, 24 runs (spin-polarised): from 36 s (16 atoms, 80 k-points, light settings) to 9.9 min (32 atoms, 48 k-points, light settings) on 16 vCPUs, summing to 75 min.", "r²SCAN+rVV10 single point (32 atoms, 96 k-points, spin-polarised): 32 min on 32 vCPUs (Intel Xeon).", "r²SCAN+rVV10 relaxation, 2 runs (spin-polarised): 11 min (16 atoms, 96 k-points, 6 steps) and 21 min (32 atoms, 60 k-points, 5 steps) on 16 vCPUs (Intel Xeon).", "r²SCAN+rVV10 single point with band energies, 2 runs (16 atoms, 192 k-points, spin-polarised): 66 s (bands at 8 k-points) and 5.2 min (bands at 130 k-points) on 16 vCPUs.", "r²SCAN+rVV10 single point with density of states (16 atoms, 40 k-points, 320-point k-mesh for the density of states, spin-polarised): 48 s on 16 vCPUs (AMD EPYC).", "r²SCAN+rVV10+SOC single point with density of states (16 atoms, 40 k-points, 320-point k-mesh for the density of states): 8.3 min on 16 vCPUs (AMD EPYC).", "Together these used 50 vCPU-hours."]}}